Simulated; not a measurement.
{"formula": "LaNbRh2Bi2", "space_group": "Pmn2_1", "property": "electric field gradients and quadrupole couplings", "method": {"name": "r²SCAN", "program": "dft", "known_error": "In our tests on 74 crystals, 83 quadrupole couplings of various elements lay typically 10% from the measured ones, and within 25% four times in five, though small ones can be far off."}, "notes": ["The gradients are for atoms at rest. Vzz is the tensor's principal value of largest size. A coupling is the size of eQVzz/h, for the isotope's tabulated quadrupole moment Q (Stone, IAEA, INDC(NDS)-0833, 2021, and for Bi arXiv:2503.19488). A site's number counts its element's sites in the structure's order. The gradients are calculated with harder PAW data than usual, which can change the gradients at elements other than Bi by about a tenth.", "Spin–orbit coupling is left out, which can move the gradients at and beside Bi. In our tests it moved some heavy elements' by next to nothing, and Bi's in Bi₂Se₃ by over half."], "caution": "The crystal's structure or ground state is in some doubt; see the notes after the results.", "values": {"sites": {"La": {"Vzz_1e21_V_per_m2": -4.75, "asymmetry": 0.61, "isotope": "139La", "quadrupole_coupling_size_MHz": 23.6, "highest_NQR_line_MHz": 4.87}, "Nb": {"Vzz_1e21_V_per_m2": 1.54, "asymmetry": 0.06, "isotope": "93Nb", "quadrupole_coupling_size_MHz": 11.9, "highest_NQR_line_MHz": 1.99}, "Rh1": {"Vzz_1e21_V_per_m2": -3.96, "asymmetry": 0.16}, "Rh2": {"Vzz_1e21_V_per_m2": 18.2, "asymmetry": 0.23}, "Bi1": {"Vzz_1e21_V_per_m2": -20.2, "asymmetry": 0.36, "Vzz_axis": "at 48° to its shortest bond (to Rh)", "isotope": "209Bi", "quadrupole_coupling_size_MHz": 206, "highest_NQR_line_MHz": 34.0}, "Bi2": {"Vzz_1e21_V_per_m2": 15.8, "asymmetry": 0.57, "Vzz_axis": "at 57° to its shortest bond (to Rh)", "isotope": "209Bi", "quadrupole_coupling_size_MHz": 161, "highest_NQR_line_MHz": 26.1}}}, "structure": {"cell": {"a": 4.607, "b": 9.353, "c": 6.61}, "sites": [["La", "2a", 0, 0.1225, 0], ["Nb", "2a", 0, 0.6157, 0.0229], ["Rh", "2a", 0, 0.3969, 0.2805], ["Rh", "2a", 0, 0.8326, 0.2287], ["Bi", "2a", 0, 0.1408, 0.4958], ["Bi", "2a", 0, 0.6195, 0.5364]], "relaxed_in": "r²SCAN", "starting_structure": "a calculated one from the Open Quantum Materials Database"}, "ground_state": {"method": "r²SCAN", "program": "dft", "energy_above_hull_meV_per_atom": 67, "magnetic_order": "none"}, "notes_on_the_results": {"notes": ["By Löwdin's projections, Bi1's p orbital along the axis of Vzz holds 1.21 electrons, and the two across it 1.18 each on average; Bi2's p orbital along the axis of Vzz holds 1.15 electrons, and the two across it 1.17 each on average. These counts move charge from anions to cations, so they compare only between sites with like neighbours, and to about 0.03 electron. In our tests an imbalance of under 0.2 electron followed the gradient poorly.", "The remaining notes are on the crystal's structure and ground state.", "Spin–orbit coupling narrows the gap in r²SCAN little, if at all. In our tests on such compounds of Pb, Bi or Po, that gap was typically 20 to 30% narrower than HSE06's, which may itself be too wide."]}, "run_times": {"this_property": ["r²SCAN single point with electric field gradients (12 atoms, 140 k-points, 800 eV cutoff): 3.6 min on 4 vCPUs (Intel Xeon).", "r²SCAN single point (12 atoms, 140 k-points): 84 s on 4 vCPUs (Intel Xeon).", "Together these used 20 vCPU-minutes."]}}